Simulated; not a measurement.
{"formula": "Sc5Mg2", "space_group": "I4/mmm", "property": "electric field gradients and quadrupole couplings", "method": {"name": "r²SCAN", "program": "dft", "known_error": "In our tests on 74 crystals, none a known magnet or with a U, 83 quadrupole couplings lay typically 10% from the measured ones, but small ones can be far off, and in four salts with nearly degenerate d orbitals Fe's Mössbauer splittings were mostly 1.6 to 3 times too large."}, "notes": ["The gradients are for atoms at rest. Vzz is the tensor's principal value of largest size. A coupling is the size of eQVzz/h, for the isotope's tabulated quadrupole moment Q (Stone, IAEA, INDC(NDS)-0833, 2021). A site's number counts its element's sites in the structure's order.", "The remaining notes are on the crystal's structure and ground state.", "r²SCAN can give a metal moments that are too large, or that the real one lacks, and can choose the wrong order."], "caution": "Some of these results are doubtful; see the notes after them.", "structure": {"cell": {"a": 3.305, "c": 31.287}, "sites": [["Sc", "2a", 0, 0, 0], ["Sc", "4e", 0, 0, 0.1454], ["Sc", "4e", 0, 0, 0.4263], ["Mg", "4e", 0, 0, 0.2827]], "relaxed_in": "r²SCAN", "starting_structure": "a calculated one from the Alexandria database"}, "values": {"sites": {"Sc1": {"Vzz_1e21_V_per_m2": 0.24, "asymmetry": 0.0, "Vzz_axis": "along c", "isotope": "45Sc", "quadrupole_coupling_size_MHz": 1.3, "highest_NQR_line_MHz": 0.279}, "Sc2": {"Vzz_1e21_V_per_m2": 0.49, "asymmetry": 0.0, "Vzz_axis": "along c", "isotope": "45Sc", "quadrupole_coupling_size_MHz": 2.61, "highest_NQR_line_MHz": 0.56}, "Sc3": {"Vzz_1e21_V_per_m2": 1.33, "asymmetry": 0.0, "Vzz_axis": "along c", "isotope": "45Sc", "quadrupole_coupling_size_MHz": 7.07, "highest_NQR_line_MHz": 1.51}, "Mg": {"Vzz_1e21_V_per_m2": -0.13, "asymmetry": 0.0, "isotope": "25Mg", "quadrupole_coupling_size_MHz": 0.635, "highest_NQR_line_MHz": 0.19}}}, "ground_state": {"method": "r²SCAN", "program": "dft", "energy_above_hull_meV_per_atom": 29, "magnetic_order": "ferrimagnetic"}, "notes_on_the_results": {"notes": ["At Mg, a coarser mesh of k-points may change the gradient by up to a quarter, or by 0.04 × 10²¹ V/m² where it is small.", "The gradients are those of the magnetic state, whose order, uneven filling of the orbitals or slight distortion can give a site a gradient or an asymmetry that the structure's symmetry forbids. Where it makes a site's atoms differ, the largest is given. Vzz runs from +0.07 to +0.49 at Sc2, from −0.37 to +1.33 at Sc3 and from −0.13 to −0.09 at Mg. An NQR line leaves out the hyperfine field of that order, which would split it.", "The remaining notes are on the crystal's structure and ground state.", "The crystal's relaxation moved far from the starting structure.", "In its magnetic order, a distortion shifts atoms by up to 0.07 Å, which is averaged out in the structure that is given."]}, "run_times": {"this_property": ["r²SCAN single point with electric field gradients, 2 runs (7 atoms, spin-polarised): 52 s (2,592 k-points) and 57 s (1,323 k-points) on 16 vCPUs."]}}